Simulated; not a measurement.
{"formula": "Bi4In2S9", "space_group": "P-3c1", "property": "refractive index and optical absorption", "method": {"name": "r²SCAN with spin–orbit coupling, by independent particles, with the shift that would give HSE06's gap without the coupling, and without excitons, local fields or phonons", "program": "dft", "known_error": "In our tests it missed 15 measured gaps of compounds of Tl, Pb or Bi by 0.4 eV on average, mostly too low, and eight refractive indices were 4% too high."}, "notes": ["Each transition is smeared by 0.1 eV, which limits how well an onset is placed.", "The remaining notes are on the crystal's structure and ground state.", "The ground state's band edges weren't searched for again with spin–orbit coupling, so its gap with that may be too wide. The ground state's two gaps alone don't show whether spin–orbit coupling has inverted the bands.", "Without spin–orbit coupling, the gap in r²SCAN+rVV10 of a compound of Pb, Bi or Po can be far wider than the real one, as it is in PbTe and Bi₂Te₃.", "With spin–orbit coupling a gap in r²SCAN+rVV10 is usually too narrow, unless the bands are inverted, so it needn't be nearer the real one than the gap without."], "values": {"refractive_index_at_long_wavelengths": 3.4, "electronic_permittivity": 11.5, "refractive_index_at_589_nm": 4.38, "refractive_index_at_589_nm_by_polarisation": {"across c": 4.43, "along c": 4.26}, "birefringence_at_long_wavelengths": 0.067, "birefringence_at_589_nm": 0.177, "abbe_number": null, "onset_of_direct_absorption_at_1_per_μm_eV": 1.62, "onset_above_band_gap_eV": 0.72, "onset_of_direct_absorption_at_10_per_μm_eV": 1.9, "direct_absorption_at_589_nm_per_μm": 19, "efficiency_of_an_ideal_solar_cell_0.5_μm_thick_by_direct_absorption_percent": 15.6}, "structure": {"cell": {"a": 6.896, "c": 18.559}, "sites": [["Bi", "4d", "1/3", "2/3", 0.02], ["Bi", "4d", "1/3", "2/3", 0.3137], ["In", "4c", 0, 0, 0.1509], ["S", "6f", 0.2833, 0, 0.25], ["S", "12g", 0.0316, 0.348, 0.9142]], "relaxed_in": "r²SCAN+rVV10", "starting_structure": "a calculated one from the Alexandria database"}, "ground_state": {"method": "r²SCAN+rVV10", "program": "dft", "energy_above_hull_meV_per_atom": 69, "magnetic_order": "none"}, "notes_on_the_results": {"notes": ["Every transition is moved up by 0.28 eV, which without the coupling would make the least direct gap 1.26 eV, as in HSE06. The coupling narrows r²SCAN's least direct gap by 0.36 eV, to 0.62 eV, which the shift makes 0.90 eV. It narrows r²SCAN's band gap by 0.36 eV, and the same change turns the 1.26 eV in HSE06 into 0.90 eV.", "Direct absorption that is under 1 per μm, but can still matter in a thick piece, begins at the least direct gap of 0.90 eV.", "The polarisations' onsets lie close together: their spread, from where one reaches 1 per μm to where all do, is 0.02 eV.", "Up to 8 eV, the mean ε₂, smoothed, has a peak of 15 at 3.3 eV.", "Light of 589 nm lies above the direct gap, so the index there is the real part of a complex one, which we haven't tested and which can change fast with the wavelength. The mean index doesn't rise from 656 nm to 486, where it is 4.37 and 4.09, so it has no Abbe number.", "Sunlight (AM1.5G) offers 52.1 mA/cm² above the band gap of 0.90 eV, of which a film 500 nm thick on a mirror, with no reflection at its front, absorbs 28.4. With only the radiative loss of a perfect absorber with that gap, a film's efficiency would be 15.6%.", "Without the coupling, by the same functional and shift, absorption would reach 1 per μm at 2.00 eV, which is 0.74 eV above its band gap of 1.26 eV; at 589 nm the absorption would be 2.9 per μm and the index 3.93; a film's efficiency would be 13.7%."]}, "run_times": {"this_property": ["r²SCAN single point (30 atoms, 36 k-points): 43 s on 4 vCPUs (Intel Xeon Platinum 8259CL).", "r²SCAN single point (30 atoms, 72 k-points): 13 s on 16 vCPUs (AMD EPYC).", "r²SCAN single point with band energies, 2 runs (30 atoms, 36 k-points): 11 s (bands at 4 k-points) and 26 s (bands at 48 k-points) on 16 vCPUs (AMD EPYC).", "HSE06 single point with band energies (30 atoms, 36 k-points, bands at 2 k-points): 52 s on 32 vCPUs (AMD EPYC).", "r²SCAN+SOC single point with band energies (30 atoms, 36 k-points, with a search for the band edges over many further k-points): 40 s on 16 vCPUs (AMD EPYC).", "r²SCAN+SOC ground state and band symmetries (30 atoms, 32 k-points): 6.1 min on 16 vCPUs (AMD EPYC).", "r²SCAN+SOC single point with independent-particle optics (30 atoms, 72 k-points, 576-point k-mesh for the optics, 276 empty bands): 64 min on 32 vCPUs (AMD EPYC).", "r²SCAN single point with independent-particle optics, 2 runs (30 atoms, 138 empty bands): 5.5 min (72 k-points, 576-point k-mesh for the optics) and 17 min (50 k-points) on 16 vCPUs (AMD EPYC).", "Together these used 43 vCPU-hours."]}}